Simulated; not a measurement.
{"formula": "YSc4Al5", "space_group": "P4/mmm", "property": "relaxed structure and formation energy", "method": {"name": "r²SCAN", "program": "dft", "known_error": "On alloys and other crystals with few anions or none in our tests, it missed measured formation enthalpies by 0.05 eV per atom and volumes by 1.5% on average. Its competing phases and elements may have used any of our builds. Put on one zero, their energies agreed within 0.13 meV per atom in nine of ten, but about one magnetic run in fifty ended in another state."}, "notes": ["A learned potential took the relaxation's first steps, and DFT finished it. No distortion of lower symmetry was looked for, except any that an order of spins or orbitals brings, so the crystal may be unstable against one.", "The hull is built from a list of measured and predicted phases of these elements, in the same method. Most of those were relaxed by a learned potential and then loosely by DFT, which in a few left the potential's cell as it was.", "In our tests the cohesive energies of 22 transition metals missed by 0.4 eV per atom on average, and a compound carries its elements' errors in proportion.", "The states at the Fermi level are averaged over about 0.1 eV.", "A label such as Sc1 counts that element's sites, in the structure's order.", "The formation energy is relative to hcp Y (ferromagnetic in r²SCAN, unlike the real metal; the moments lower that metal by about 40 meV per Y atom), hcp Sc (ferromagnetic in r²SCAN, unlike the real metal; the moments lower that metal by about 40 meV per Sc atom) and fcc Al.", "Our list of phases has no other structure of this formula, so none was compared."], "values": {"formation_energy_eV_per_atom": -0.46, "energy_above_hull_meV_per_atom": 21, "cohesive_energy_eV_per_atom": 4.28, "band_gap_eV": 0.0, "states_at_fermi_level_per_eV_per_atom": 0.38, "unenhanced_sommerfeld_coefficient_mJ_per_K2_per_mol_of_atoms": 0.89, "density_g_per_cm3": 3.36, "volume_Å3_per_atom": 19.97, "magnetic_order": "none", "dimensions_of_bonding": 3, "is_polar": false, "nearest_neighbours_Å": {"Sc–Al": 2.91, "Y–Al": 3.11}, "neighbours": {"Y": "8 Al at 3.11 Å, 4 Y at 3.42 Å and 2 Sc at 3.57 Å", "Sc1": "8 Al (4 at 2.91 and 4 at 2.93 Å), 5 Sc (1 at 3.30 and 4 at 3.42 Å) and 1 Y at 3.57 Å", "Sc2": "8 Al at 2.93 Å and 6 Sc (1 at 3.29, 1 at 3.30 and 4 at 3.42 Å)", "Al1": "8 Sc at 2.93 Å and 2 Al at 3.29 Å", "Al2": "4 Sc at 2.91 Å, 4 Y at 3.11 Å and 1 Al at 3.27 Å", "Al3": "8 Sc at 2.93 Å and 2 Al at 3.27 and 3.29 Å"}, "lowest_mixture_of_other_formulas": [{"formula": "ScAl", "space_group": "Pbam", "share_of_atoms": 0.7, "formation_energy_eV_per_atom": -0.479, "structure_is_from": "OQMD"}, {"formula": "Y2ScAl3", "space_group": "P6_3/mmc", "share_of_atoms": 0.3, "formation_energy_eV_per_atom": -0.486, "structure_is_from": "our own calculations"}], "energy_above_that_mixture_meV_per_atom": 21}, "structure": {"cell": {"a": 3.424, "c": 17.028}, "sites": [["Y", "1a", 0, 0, 0], ["Sc", "2g", 0, 0, 0.2098], ["Sc", "2g", 0, 0, 0.4034], ["Al", "1d", 0.5, 0.5, 0.5], ["Al", "2h", 0.5, 0.5, 0.1146], ["Al", "2h", 0.5, 0.5, 0.3067]], "relaxed_in": "r²SCAN", "before_relaxation": {"source": "a calculated one from the Alexandria database", "space_group": "P4/mmm", "cell": {"a": 3.419, "c": 17.14}, "sites": [["Y", "1a", 0, 0, 0], ["Sc", "2g", 0, 0, 0.2099], ["Sc", "2g", 0, 0, 0.4035], ["Al", "1d", 0.5, 0.5, 0.5], ["Al", "2h", 0.5, 0.5, 0.1143], ["Al", "2h", 0.5, 0.5, 0.3068]]}}, "notes_on_the_results": {"notes": ["The relaxed crystal is itself among the listed phases, one from Alexandria.", "No lower state came from starting with parallel or opposed spins."]}, "run_times": {"relaxation_and_ground_state": ["The learned potential PET-MAD, first guess at the structure, which DFT may not use (10 atoms): 13 s on 4 vCPUs (AMD EPYC).", "r²SCAN single point, 11 runs: from 10 s (10 atoms, 162 k-points, light settings) to 23 s (20 atoms, 81 k-points, spin-polarised, light settings) on 4 vCPUs (AMD EPYC), summing to 3.0 min.", "r²SCAN relaxation (10 atoms, 256 k-points, 5 steps): 8 s on 16 vCPUs (AMD EPYC).", "r²SCAN single point with band energies (10 atoms, 256 k-points, bands at 126 k-points): 7 s on 16 vCPUs (AMD EPYC).", "Together these used 17 vCPU-minutes."]}}